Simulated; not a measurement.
{"formula": "EuCrTeO6", "space_group": "P-31c", "property": "a calculation that gave no result", "of": {"calculation": "magnetocrystalline anisotropy", "settings": {"functional": "r2SCAN", "self-consistent": true}}, "method": {"name": "magnetocrystalline anisotropy, for the crystal as relaxed in r²SCAN", "program": "dft"}, "notes": ["The remaining notes are on the crystal's structure and ground state.", "r²SCAN puts Eu's filled 4f levels too high, which narrows the gap of a compound of divalent Eu or closes it, and its volume can be 5% too small. It also binds trivalent Eu too weakly, by about 0.6 eV for each Eu atom beyond its usual error, in our test against measurement.", "Beside the open 4f shell of trivalent Ce, Eu or Yb, the gap in r²SCAN usually opens at the 4f levels, and was 4 to 8 times too narrow in our tests on five oxides.", "r²SCAN can choose the wrong magnetic order, or give one to a crystal that really has none."], "caution": "The crystal's structure or ground state is in some doubt; see the notes after the results.", "structure": {"cell": {"a": 5.128, "c": 10.121}, "sites": [["Eu", "2b", 0, 0, 0], ["Cr", "2c", "1/3", "2/3", 0.25], ["Te", "2d", "2/3", "1/3", 0.25], ["O", "12i", 0.0053, 0.3721, 0.6438]], "relaxed_in": "r²SCAN", "starting_structure": "a calculated one from the Materials Project"}, "ground_state": {"method": "r²SCAN", "program": "dft", "energy_above_hull_meV_per_atom": 0, "magnetic_order": "ferromagnetic", "kind_of_order_is_decided_in_this_method": false}, "notes_on_the_results": {"notes": ["The anisotropy is not settled, since the spins' response to spin–orbit coupling comes out unstable. An unstable response may be the method's fault, or the calculated collinear order may be no minimum.", "The remaining notes are on the crystal's structure and ground state.", "Learned potentials relaxed some other structures of this formula and put them higher, and DFT didn't calculate them, so one may still be lower.", "Its Eu has a moment of about 6 μB, which marks it as trivalent, or nearly so. The real trivalent ion has no moment in its ground state, since its orbital moment, which is left out here, cancels its spin. r²SCAN also puts its one empty majority-spin 4f level at or just above the Fermi level, which closes any real gap or makes it far too narrow.", "The magnetic order is undecided, since the lowest states are too close to rank with confidence.", "A distortion to a lower symmetry strains the crystal by up to 0.3%, which is averaged out in the structure that is given."]}, "run_times": {"this_calculation": ["r²SCAN single point with force-theorem magnetic anisotropy, stopped by an error, 3 runs (18 atoms, 180 k-points, spin-polarised): 5.7 to 8.1 min each on 16 vCPUs (AMD EPYC), summing to 20 min."]}}